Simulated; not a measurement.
{"step": "Si2H6* + Cl* → SiH3SiH2* + HCl*", "covered_by": "Cl*, 6 in the cell, or 5.6 a nm²", "face": "Rh(211)", "about": "Part of a network of reactions for the thermal atomic layer deposition of Rh on itself. The slab was cut from the crystal at rev-vdW-DF2's lattice (a = 3.811 Å), and is 8.4 Å thick, with its lowest 50% of atoms held. It has (111) terraces three atoms wide, between (100) steps. In rev-vdW-DF2's tests of this slab with Cl, CO and an adatom, a finer k-mesh than the energies' moved an energy of adsorption by up to 0.02 eV (1.3%), a wider cell (where the site was the same) by 0.006 eV (0.4%), and more held layers by 0.03 eV (1.7%), where the percentages are of those energies' mean size. The clean slab has no moment in rev-vdW-DF2, but r²SCAN+rVV10 has a magnetic state that is 2 meV an atom lower, which isn't used.", "method": "Plane-wave PAW DFT in our DFT code. rev-vdW-DF2 made the structures and vibrations, from starts that learned potentials proposed, and r²SCAN+rVV10, optB88-vdW and RPBE are single points on those structures. optB88-vdW is close kin to rev-vdW-DF2, so their agreement shows little. RPBE has no dispersion, so it binds large fragments too weakly, to the slab and to each other. A star marks what is adsorbed. Energies are electronic, with no zero-point energy unless they say so. PET-MAD ran with D3 dispersion. The slab is Rh72, with its lowest 36 atoms held, in a cell of 1.07 nm² by 27.5 Å, with a dipole correction. Its k-mesh is 2×2 shifted for structures and 3×3 for energies, which are extrapolated from a Gaussian smearing of 0.2 eV. Each energy had a search for lower electronic states. rev-vdW-DF2's also tested for a magnet, and the other methods have spin only where it found one. In a bond or a structure the slab's atoms are marked (s) and the layer's (l), and z is from the slab's highest atom under the layer alone. Atoms count as bonded within 1.22 times the sum of their covalent radii plus 0.1 Å, and hollows of different stacking aren't told apart. Wavenumbers are with the slab held still, so by the reduced mass the stretch of a bond to one of its atoms is too low, by up to about half where that atom is much the lighter. The layer is held still too, so the stretch of a heavy atom's bond to one of its light atoms can be several times too low. The layer's copies are spectators, and whatever the equation names is added to them. Every structure has that same count, which stay whole on the slab but are arranged anew, and its energy is taken against the layer alone, as its own search arranged it, which needn't be the lowest way. What is added can squeeze the spectators into the rest of a small cell, which can cost more than on a wide face at this coverage. Only a metal atom that is added, bare or in a complex, may bond to spectators, and not if one of its ligands is their like. Any other bond to one counts as another species, and so as another step. Whether such a layer would form, or last at a process's temperature, isn't tested here. Each reactant and product is at its lowest found, in a cell of its own with the whole layer. But Si2H6* was sought by landing the free molecule, so a lower form may lie behind a barrier. A path may pass through such a form, and the values still count from the given one.", "the_layer_alone_in_rev-vdW-DF2": {"copies_by_their_bonds": {"Cl to 3 Rh": 3, "Cl to 2 Rh": 3}}, "search": "The learned potential PET-MAD began 36 scans and 80 guesses with the bonds half made, and refined the lowest.", "known_errors": ["Against 15 barriers of small molecules on Ru, Rh, Ir and NiAl, derived from measurements (three are those of functionals that match molecular beams, one of them RPBE), the mean absolute error was 0.41 eV (46% of the mean size) in rev-vdW-DF2, 0.50 (55%) in r²SCAN+rVV10, 0.35 (39%) in optB88-vdW and 0.16 (18%) in RPBE. On average rev-vdW-DF2 put the 7 from the gas 0.56 eV (77%) too low, the 5 splittings on the surface 0.29 eV (31%) too low and the 3 recombinations 0.28 eV (22%) too high. In rev-vdW-DF2, 29 differences between them of over 0.2 eV (0.87 on average) were 58% off, and 86% had the right sign. So rev-vdW-DF2 missed our pass mark (0.2 eV and 25%, with differences under 50% off and 85% right in sign). RPBE met it. Trends between faces are barely tested. No measured case had a halogen, a precursor or a large ligand, or was on Mo or a silicide.", "That check is of clean faces. Among spectators only two values were checked, water's binding among O on Ru and CO's barrier to burning among O on Rh (with 0.44 of a layer, against the measured 0.5), and the mean absolute error was 0.18 eV (20% of the mean size) in rev-vdW-DF2, 0.33 (37%) in r²SCAN+rVV10, 0.18 (21%) in optB88-vdW and 0.27 (30%) in RPBE. These are too few for a pass.", "A lower arrangement may exist. A fragment that is no step's reactant has seldom had such a start.", "Of 161 random states and tops on covered faces, a search twice as long from another seed found one lower by over 0.1 eV for 29 (18%), by 1.12 eV at most, and only a higher one for 25. It found one for 1 of the 2 that had none.", "In 14 random cases with no spin in the narrower cells, VASP's r²SCAN+rVV10 gave the saddles' heights over their two ends within 0.008 eV of this program's on average (1.0% of their mean size), and 0.04 eV at worst."], "outcome": "Its barrier is unknown, which doesn't show that the step is slow. The search with the potential found no path from these reactants to these products. That may mean that the layer leaves it no room or reacts with it, or only that the search failed.", "reaction_energy_eV": {"covered": {"rev-vdW-DF2": -1.51, "r²SCAN+rVV10": -1.86, "optB88-vdW": -1.18, "RPBE": -0.65, "range": "1.21 eV, 93% of their mean size (0.68 eV without RPBE)", "signs": "agree"}}, "doubts": ["Some of these results are doubtful; see the notes after them."], "notes_on_the_results": {"doubts": ["In rev-vdW-DF2 1 of 3 starts of Si2H6* didn't stay as they were. The lowest of those became SiH2SiH* + 3 H*, 1.77 eV below the given state, which may be short-lived.", "On PET-MAD 43 of 56 starts of Si2H6* broke up, so it may split where it reaches the slab, as most of those starts put it in a ready hole in the layer. Its state is only the lowest that stayed whole.", "SiH3SiH2* is 0.14 eV higher in rev-vdW-DF2 in the lowest pose found with no bond past the usual limit.", "In rev-vdW-DF2 2 of 6 starts of SiH3SiH2* didn't stay as they were. The lowest of those became SiH3SiH* + H*, 0.10 eV above the given state, which may be short-lived.", "In rev-vdW-DF2 3 of 4 starts of SiH3SiH2* on the clean face didn't stay as they were. The lowest of those became SiHSiH* + 3 H*, 4.00 eV below the given state, which may be short-lived."]}, "run_times": ["a search for a fragment's layers with the learned potential PET-MAD (90 atoms): 3,252 s on 16 vCPUs (AMD EPYC).", "anneals by molecular dynamics, and relaxations with a learned potential, and not DFT (78 atoms): 102 s on one shared H100.", "relaxations with a learned potential, and not DFT (78 atoms): 1 s on one shared H100.", "rev-vdW-DF2 relaxation of a slab in our DFT code, 4 runs (78 atoms): 85 to 139 s each on 16 vCPUs (AMD EPYC).", "rev-vdW-DF2 single point on a slab in our DFT code, with a search for lower electronic states (78 atoms): 336 s on 16 vCPUs (AMD EPYC).", "a search for a fragment's poses with the learned potential PET-MAD (80 atoms): 268 s on 16 vCPUs (AMD EPYC).", "a search for a fragment's poses among spectators with the learned potential PET-MAD (86 atoms): 665 s on 16 vCPUs (AMD EPYC).", "a search for a step's saddles with the learned potential PET-MAD (87 atoms): 1,629 s on 16 vCPUs (AMD EPYC)."]}